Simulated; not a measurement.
{"formula": "BeTe", "space_group": "P6_3/mmc", "property": "plasma frequency and Fermi velocity", "method": {"name": "r²SCAN", "program": "The DFT code and BoltzTraP2 26.3.1", "known_error": "In our tests on 28 metals, its plasma frequencies missed the measured ones by 13% in the median and were mostly too high, most of all in the magnets Fe and FeSn, at 1.7 and 2.6 times the measured."}, "notes": ["BoltzTraP2 interpolated the bands from 198 irreducible k-points. The sums over the Fermi surface are at 300 K, without spin–orbit coupling. The plasma frequency is Drude's, unscreened. All electrons are taken to have one mean free path λ, which isn't calculated. Correlations that make electrons heavier are left out."], "values": {"plasma_frequency_eV": 2.47, "rms_fermi_velocity_1e5_m_per_s": 6.14, "resistivity_times_mean_free_path_1e-16_ohm_m2": 54.3, "lowest_plasma_frequency_eV": 2.13, "highest_plasma_frequency_eV": 3.04, "resistivity_times_mean_free_path_along_best_axis_1e-16_ohm_m2": 38.4, "resistivity_times_mean_free_path_along_worst_axis_1e-16_ohm_m2": 68.4}, "structure": {"cell": {"a": 3.862, "c": 6.011}, "sites": [["Be", "2a", 0, 0, 0], ["Te", "2c", "1/3", "2/3", 0.25]], "relaxed_in": "r²SCAN", "starting_structure": "a calculated one from the Materials Cloud three-dimensional crystals database, as copied in the data set Massive Atomic Diversity"}, "ground_state": {"method": "r²SCAN", "program": "dft", "energy_above_hull_meV_per_atom": 568, "magnetic_order": "none"}, "notes_on_the_results": {"notes": ["The plasma frequency is 2.13 eV in the ab plane and 3.04 along c, with a root mean square of 2.47. On their own k-mesh, these sums have 0.12 states per eV and atom at the Fermi level.", "The resistivity times λ is 68.4 × 10⁻¹⁶ Ω m² in the ab plane and 38.4 along c, with a harmonic mean of 54.3.", "The remaining notes are on the crystal's structure and ground state.", "The crystal lies 568 meV per atom above another structure of this formula, one from the Materials Project in space group F-43m."]}, "run_times": {"this_property": ["r²SCAN single point with band energies, 3 runs (4 atoms, 700 k-points): from 6 s (bands at 95 k-points) to 9 s (bands at 320 k-points) on 4 vCPUs (AMD EPYC), summing to 23 s.", "BoltzTraP2, band interpolation and Boltzmann transport, 2 runs (4 atoms, 3 bands): 8 s (95 irreducible k-points) and 9 s (198 irreducible k-points) on 4 vCPUs (AMD EPYC).", "Together these used 2.7 vCPU-minutes."]}}